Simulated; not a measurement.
{"material": "amorphous SiO₂/largely crystalline HfO₂ with an oxide layer of 75% Sr and 25% La", "family": "dipole layers between amorphous silica and largely crystalline hafnia", "design": {"dopant": "La", "codopant": "Sr", "share": 75}, "added_cations_1e14_per_cm2": {"La": 1.81, "Sr": 5.44}, "method": "Learned potentials made this structure. NEP89 quenched the two films, and PET-MAD relaxed them, and then, with every mass set to 25 u, melted the middle of the stack at 5000 K, held it at 3200 K for 4.5 ps, cooled it to 1400 K in 9 ps and then to 100 K, and relaxed it. r²SCAN at 500 eV (PAW, Γ point, dipole correction) then relaxed it for up to 12 steps, towards 0.12 eV/Å. Atoms tagged 0 stayed where the potentials put them, and those tagged 2 moved as one body. The undoped stacks' and crystalline oxides' values were calculated beforehand in the DFT code, with the same PAW files. A threshold shift is the vacuum step of a blank, which is the same stack with a layer of HfO₂, less this stack's.", "check_against_measurements": "This method missed its check: for six elements, differences between mean shifts were 0.32 V off, where 0.25 was allowed and predicting no change gives 0.44. That supports a large change's direction, and not its size. The other quantities are unchecked. Measured with Sr alone, in other stacks: the most negative of five caps of unknown dose (Kirsch et al., Applied Physics Letters, 2008), whose shifts were 0.25 to 0.6 V in size (Sivasubramani et al., VLSI Symposium 2007).", "limits": "There is no silicon channel, gate metal or fixed charge, and the layer was put at the interface by hand. The potentials have no explicit long-range electrostatics. PET-MAD's energies favour large dipoles more than r²SCAN's do, so it probably exaggerates differences between layers. The slab's free faces can set its gap. The melt's height is fixed by an assumed volume for each oxide, which the added thickness mostly repeats.", "note": "This is one small glass. Its step scatters from glass to glass by 0.6 to 1.2 V, depending on the layer, so only the mean of many is a prediction. A state's shares are as the DFT code divides it among the atoms, and another division would give other shares.", "zero_of_the_shifts": "The blank only adds HfO₂ to HfO₂, which should shift nothing, yet its vacuum step lies 0.26 ± 0.05 V from that of the stack with no layer, for an unknown cause. So the zero of these shifts is unsure by about that much, and those from the blank were mostly more negative than the measured ones.", "threshold_shift_of_all_cells_V": {"mean": -1.017, "standard_error": 0.077, "cells": 128, "mean_from_the_stack_with_no_layer": -0.752}, "r2SCAN": {"vacuum_step_hafnia_less_silica_eV": -0.113, "slab_gap_eV": 3.921, "highest_filled_state_shares": {"O": 0.95, "Si": 0.01, "Hf": 0.03, "Sr": 0.01, "La": 0.0}, "lowest_empty_state_shares": {"O": 0.15, "Si": 0.03, "Hf": 0.0, "Sr": 0.01, "La": 0.81}, "threshold_shift_V": -1.811, "largest_force_left_eV_per_angstrom": 0.774, "dopants": {"La": {"effective_coordination_number": 5.14, "oxygen_bond_angstrom": 2.426, "share_of_its_oxygens_on_Si": 0.8, "share_of_its_oxygens_on_Hf": 0.2}, "Sr": {"effective_coordination_number": 4.86, "oxygen_bond_angstrom": 2.503, "share_of_its_oxygens_on_Si": 0.5, "share_of_its_oxygens_on_Hf": 0.61}}, "Si_O_Si_bridges": 42, "oxygens_on_one_Si": 13, "O_O_bonds": 0}, "structure_from_the_learned_potentials": {"cell_angstrom": [10.5, 10.5, 29.0], "elements": "O O O O O Si O Si O O O O Si O Si O Si O Si O O O O Si O Si Si Si O Si O O O Si O Si Si O Si Si O O Si O O Si O Si O O O O O O O Si Si O O O O Si O O O O O O Si O O Si O O O O Hf O Hf Hf Hf Hf O O O O O O O Hf O O O O O O Hf O Hf Hf O O O O O O Hf O O O O Hf O Hf O O O Hf O Hf O O O O Hf O O O O O Hf Hf Hf O O Hf Hf O O Hf O Hf Hf Hf Sr O O O O O Sr Sr O O O Sr Sr La Sr O La", "tags": "11101000101010011001111111101001000111111101001000110011101000000100001011211122222121222121112122121111212211212121222222112212221211111211211211111111111111111", "positions_angstrom": [[7.593, 0.967, 11.486], [2.471, 7.73, 9.825], [3.749, 3.821, 12.134], [7.817, 4.798, 7.945], [0.009, 4.663, 12.316], [1.522, 1.25, 6.194], [5.402, 3.393, 7.688], [4.64, 0.647, 6.325], [5.698, 10.24, 12.835], [2.52, 8.545, 5.374], [4.175, 4.689, 9.772], [1.077, 5.396, 6.675], [4.578, 0.394, 9.423], [9.558, 6.74, 7.906], [8.636, 4.002, 6.789], [9.392, 1.052, 9.318], [2.57, 7.799, 11.438], [3.071, 0.876, 6.08], [10.462, 2.067, 8.548], [3.694, 8.887, 11.926], [10.156, 9.023, 13.995], [7.229, 5.472, 11.978], [4.543, 1.707, 10.327], [7.561, 6.938, 11.415], [9.482, 2.665, 11.353], [10.1, 8.847, 12.399], [6.914, 0.852, 13.053], [1.106, 8.886, 6.091], [5.627, 1.419, 16.164], [4.436, 5.568, 5.693], [0.708, 10.421, 5.631], [0.745, 2.787, 9.752], [4.964, 9.688, 5.692], [10.241, 6.297, 6.487], [1.336, 2.779, 5.589], [5.309, 9.167, 11.677], [3.114, 4.898, 11.099], [10.021, 10.383, 11.665], [0.314, 3.748, 13.622], [9.137, 1.132, 10.954], [3.181, 6.356, 11.854], [9.556, 4.92, 9.851], [2.011, 4.146, 6.221], [7.951, 0.341, 14.155], [1.316, 8.785, 7.718], [4.153, 4.334, 8.173], [9.451, 3.15, 14.253], [5.995, 3.208, 6.164], [0.04, 7.7, 5.709], [4.352, 5.691, 7.314], [7.701, 6.801, 9.777], [8.893, 7.823, 11.941], [7.597, 3.036, 6.058], [9.241, 5.176, 5.819], [3.031, 10.232, 9.324], [0.062, 4.032, 10.78], [4.189, 7.523, 16.326], [9.753, 3.099, 7.53], [6.266, 7.882, 11.795], [5.626, 4.54, 5.299], [3.855, 8.33, 7.613], [4.02, 8.399, 5.983], [4.667, 7.1, 5.247], [5.421, 1.825, 5.56], [1.115, 1.322, 7.739], [5.459, 9.737, 10.16], [2.792, 3.655, 7.574], [5.012, 0.698, 7.91], [2.661, 8.774, 8.635], [3.067, 4.83, 5.179], [1.642, 4.719, 10.556], [8.626, 5.834, 8.875], [7.429, 0.138, 18.09], [5.644, 0.305, 20.062], [2.203, 2.003, 23.82], [5.566, 6.669, 16.347], [3.931, 9.464, 19.681], [5.663, 8.236, 19.896], [7.453, 8.401, 23.393], [2.201, 5.815, 22.297], [0.453, 8.402, 23.395], [0.453, 3.151, 23.395], [7.453, 6.928, 22.005], [9.116, 0.277, 20.19], [0.452, 9.653, 21.81], [2.58, 1.161, 15.496], [0.453, 1.68, 22.005], [5.704, 7.256, 23.819], [0.453, 4.402, 21.812], [5.792, 6.684, 18.532], [9.201, 9.695, 23.766], [5.81, 5.493, 20.179], [0.507, 7.882, 18.013], [2.75, 6.812, 16.19], [9.202, 2.003, 23.818], [9.388, 2.992, 19.614], [3.953, 8.401, 23.396], [7.452, 1.678, 22.004], [5.709, 1.617, 18.346], [5.702, 5.814, 22.297], [7.468, 5.393, 18.184], [4.504, 8.794, 15.354], [7.415, 2.731, 18.052], [9.215, 8.263, 19.804], [2.202, 7.254, 23.821], [0.146, 0.069, 18.116], [5.702, 0.565, 22.294], [9.202, 7.254, 23.82], [5.743, 2.987, 19.941], [2.282, 8.222, 19.77], [3.95, 4.401, 21.814], [0.477, 9.355, 19.642], [7.452, 9.652, 21.809], [2.2, 6.71, 18.418], [3.951, 9.651, 21.812], [2.129, 5.624, 20.177], [2.2, 9.696, 23.769], [2.202, 0.566, 22.295], [0.453, 6.929, 22.006], [9.203, 0.566, 22.294], [5.702, 2.005, 23.82], [5.702, 4.446, 23.771], [4.119, 2.814, 18.017], [9.204, 5.548, 20.121], [7.452, 3.15, 23.395], [3.953, 1.679, 22.006], [0.515, 5.36, 18.078], [3.952, 6.927, 22.009], [7.45, 4.402, 21.812], [2.2, 4.446, 23.772], [7.486, 4.085, 19.709], [9.203, 5.815, 22.296], [7.443, 9.346, 19.68], [2.083, 3.13, 19.708], [3.973, 5.537, 18.352], [4.198, 0.199, 15.955], [3.942, 4.027, 19.659], [9.202, 4.444, 23.768], [2.237, 0.199, 20.112], [9.047, 1.364, 18.393], [5.703, 9.696, 23.768], [0.472, 4.277, 19.775], [9.234, 6.784, 18.296], [3.953, 3.15, 23.396], [1.987, 1.594, 17.96], [9.025, 6.625, 16.259], [9.886, 2.129, 16.739], [4.061, 8.025, 17.922], [6.189, 2.294, 13.23], [1.1, 8.208, 12.007], [3.273, 3.439, 14.649], [0.607, 6.919, 15.144], [7.431, 7.956, 18.073], [4.06, 0.11, 17.924], [1.239, 2.404, 13.288], [8.316, 4.085, 16.135], [7.426, 8.395, 15.644], [10.229, 1.009, 14.787], [2.332, 1.601, 11.291], [1.189, 4.624, 14.662], [6.153, 3.484, 11.362]]}, "structure_after_r2SCAN": {"cell_angstrom": [10.5, 10.5, 29.0], "elements": "O O O O O Si O Si O O O O Si O Si O Si O Si O O O O Si O Si Si Si O Si O O O Si O Si Si O Si Si O O Si O O Si O Si O O O O O O O Si Si O O O O Si O O O O O O Si O O Si O O O O Hf O Hf Hf Hf Hf O O O O O O O Hf O O O O O O Hf O Hf Hf O O O O O O Hf O O O O Hf O Hf O O O Hf O Hf O O O O Hf O O O O O Hf Hf Hf O O Hf Hf O O Hf O Hf Hf Hf Sr O O O O O Sr Sr O O O Sr Sr La Sr O La", "tags": "11101000101010011001111111101001000111111101001000110011101000000100001011211122222121222121112122121111212211212121222222112212221211111211211211111111111111111", "positions_angstrom": [[7.529, 0.828, 11.421], [2.531, 7.654, 9.758], [3.877, 3.799, 12.144], [7.817, 4.798, 7.945], [-0.17, 4.539, 12.384], [1.522, 1.25, 6.194], [5.402, 3.393, 7.688], [4.64, 0.647, 6.325], [5.531, 10.302, 12.777], [2.52, 8.545, 5.374], [4.113, 4.676, 9.76], [1.077, 5.396, 6.675], [4.607, 0.353, 9.413], [9.558, 6.74, 7.906], [8.636, 4.002, 6.789], [9.387, 1.002, 9.241], [2.551, 7.755, 11.372], [3.071, 0.876, 6.08], [10.462, 2.067, 8.548], [3.651, 8.858, 11.87], [10.044, 8.767, 13.788], [7.205, 5.488, 12.005], [4.682, 1.671, 10.299], [7.49, 6.914, 11.337], [9.174, 2.723, 11.12], [10.04, 8.775, 12.193], [6.904, 0.762, 13.011], [1.106, 8.886, 6.091], [5.287, 1.015, 15.484], [4.436, 5.568, 5.693], [0.708, 10.421, 5.631], [0.692, 2.766, 9.786], [4.964, 9.688, 5.692], [10.241, 6.297, 6.487], [1.336, 2.779, 5.589], [5.256, 9.146, 11.65], [3.132, 4.84, 11.168], [9.932, 10.334, 11.566], [0.165, 3.374, 13.516], [9.052, 1.104, 10.864], [3.142, 6.332, 11.856], [9.607, 5.01, 9.864], [2.011, 4.146, 6.221], [7.858, -0.005, 14.023], [1.316, 8.785, 7.718], [4.153, 4.334, 8.173], [9.272, 2.711, 13.99], [5.995, 3.208, 6.164], [0.04, 7.7, 5.709], [4.352, 5.691, 7.314], [7.569, 6.729, 9.707], [8.877, 7.743, 11.697], [7.597, 3.036, 6.058], [9.241, 5.176, 5.819], [3.041, 10.227, 9.326], [-0.032, 3.981, 10.816], [3.892, 7.011, 15.612], [9.753, 3.099, 7.53], [6.27, 7.911, 11.845], [5.626, 4.54, 5.299], [3.855, 8.33, 7.613], [4.02, 8.399, 5.983], [4.667, 7.1, 5.247], [5.421, 1.825, 5.56], [1.115, 1.322, 7.739], [5.449, 9.652, 10.118], [2.792, 3.655, 7.574], [5.012, 0.698, 7.91], [2.661, 8.774, 8.635], [3.067, 4.83, 5.179], [1.624, 4.58, 10.763], [8.626, 5.834, 8.875], [7.076, -0.433, 17.37], [5.273, -0.308, 19.331], [1.821, 1.37, 23.08], [5.123, 5.943, 15.614], [3.592, 8.854, 18.934], [5.293, 7.618, 19.206], [7.07, 7.768, 22.653], [1.819, 5.182, 21.558], [0.07, 7.769, 22.656], [0.07, 2.518, 22.655], [7.07, 6.295, 21.265], [8.78, -0.357, 19.458], [0.069, 9.02, 21.071], [2.19, 0.515, 14.879], [0.071, 1.047, 21.266], [5.321, 6.623, 23.079], [0.071, 3.77, 21.073], [5.423, 6.092, 17.811], [8.818, 9.062, 23.027], [5.346, 4.878, 19.421], [0.146, 7.307, 17.265], [2.43, 6.367, 15.407], [8.819, 1.37, 23.079], [8.929, 2.368, 19.122], [3.571, 7.768, 22.657], [7.069, 1.045, 21.265], [5.353, 1.026, 17.629], [5.319, 5.182, 21.557], [7.067, 4.805, 17.466], [4.38, 8.288, 14.738], [7.084, 2.147, 17.351], [8.837, 7.653, 19.046], [1.82, 6.621, 23.082], [-0.271, -0.57, 17.332], [5.319, -0.068, 21.555], [8.82, 6.621, 23.081], [5.341, 2.38, 19.2], [1.926, 7.612, 19.035], [3.568, 3.768, 21.074], [0.093, 8.74, 18.884], [7.069, 9.019, 21.07], [1.795, 6.122, 17.706], [3.568, 9.018, 21.072], [1.785, 4.994, 19.431], [1.817, 9.063, 23.03], [1.819, -0.067, 21.556], [0.07, 6.296, 21.266], [8.82, -0.067, 21.554], [5.32, 1.372, 23.08], [5.319, 3.814, 23.032], [3.738, 2.276, 17.251], [8.806, 4.932, 19.382], [7.07, 2.517, 22.656], [3.57, 1.046, 21.267], [0.124, 4.822, 17.412], [3.57, 6.294, 21.269], [7.068, 3.769, 21.072], [1.817, 3.813, 23.032], [7.099, 3.483, 18.998], [8.82, 5.182, 21.557], [7.064, 8.75, 18.947], [1.699, 2.519, 18.995], [3.527, 4.874, 17.494], [3.925, -0.266, 15.146], [3.534, 3.452, 18.943], [8.819, 3.811, 23.029], [1.872, -0.43, 19.354], [8.709, 0.838, 17.772], [5.32, 9.063, 23.029], [0.059, 3.624, 19.029], [8.869, 6.179, 17.567], [3.57, 2.517, 22.657], [1.667, 0.933, 17.318], [8.628, 6.131, 15.562], [9.891, 1.833, 16.509], [3.756, 7.426, 17.222], [6.432, 2.295, 13.24], [1.048, 8.167, 11.814], [3.318, 3.732, 15.322], [0.207, 6.371, 14.457], [7.01, 7.367, 17.363], [3.792, -0.483, 17.139], [0.938, 2.096, 12.867], [7.686, 3.572, 15.378], [7.223, 8.105, 15.044], [10.256, 0.622, 14.549], [2.473, 1.678, 11.263], [1.065, 4.07, 14.638], [6.222, 3.467, 11.353]]}, "run_times": ["melt and quench of 2 cells with the learned potential PET-MAD, 64 runs (161 atoms): 2,054 to 5,359 s each on 4 vCPUs (AMD EPYC, Intel Xeon).", "r²SCAN relaxation, 128 runs (161 atoms): 134 to 1,491 s each on 16 vCPUs (AMD EPYC, Intel Xeon).", "HSE06 single point, 4 runs (161 atoms): 350 to 534 s each on 16 vCPUs (AMD EPYC)."]}